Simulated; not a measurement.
{"formula": "Li3Nd2(BO3)3", "space_group": "P2_1/c", "property": "effective masses", "method": {"name": "r²SCAN without spin–orbit coupling or phonons, as the bare bands' conductivity masses, averaged over each edge's carriers at 300 K", "program": "Our DFT code and BoltzTraP2 26.3.1"}, "notes": ["A carrier's mass is the harmonic mean over directions.", "The distance to the next band is the least at one k-point, among the states within 0.1 eV of the edge.", "Real 4f levels, which are left out, can lie within the gap, and then take the place of a band edge.", "Coordinates of k are in the reciprocal axes of the conventional cell.", "The remaining notes are on the crystal's structure and ground state.", "Nd is calculated as trivalent, with its 4f electrons held in the core, so their moment and levels are left out. Its PAW file is pslibrary's, regenerated with an added f projector that was set by agreement with VASP.", "The gap in r²SCAN is usually too narrow, but the 4f levels that are left out, above all Pr's and Tb's, can really lie inside a wide gap, and make the real one narrower still."], "caution": "Some of these results are doubtful; see the notes after them.", "values": {"electron_mass_mₑ": 3.7, "electron_masses_by_direction_mₑ": {"at 13° from [101]": 2.8, "at 16° from [10−1]": 3.7, "along b": 5.7}, "electron_density_of_states_mass_mₑ": 6.5, "effective_density_of_conduction_states_at_300_K_per_cm3": 4.1e+20, "conduction_bottom_at": "near k = (0.36, 0, −0.49)", "distance_to_the_next_conduction_band_eV": 0.0, "hole_mass_mₑ": 2.2, "hole_masses_by_direction_mₑ": {"at 3° from the normal to the ab plane": 1.4, "along b": 1.6, "at 3° from a": 29}, "hole_density_of_states_mass_mₑ": 5.2, "effective_density_of_valence_states_at_300_K_per_cm3": 2.9e+20, "valence_top_at": "near k = (0.33, 0, −0.22)", "distance_to_the_next_valence_band_eV": 0.0}, "structure": {"cell": {"a": 5.773, "b": 14.114, "c": 9.341, "beta": 113.05}, "sites": [["Li", "4e", 0.0515, 0.1113, 0.2088], ["Li", "4e", 0.4236, 0.6657, 0.4953], ["Li", "4e", 0.4174, 0.2151, 0.2094], ["Nd", "4e", 0.0587, 0.6641, 0.6922], ["Nd", "4e", 0.3467, 0.0027, 0.6595], ["B", "4e", 0.1134, 0.6768, 0.0176], ["B", "4e", 0.2634, 0.0146, 0.0136], ["B", "4e", 0.3841, 0.1636, 0.4715], ["O", "4e", 0.045, 0.5945, 0.9311], ["O", "4e", 0.0922, 0.7376, 0.4447], ["O", "4e", 0.1542, 0.0068, 0.8539], ["O", "4e", 0.212, 0.6694, 0.1776], ["O", "4e", 0.3102, 0.1025, 0.0815], ["O", "4e", 0.3205, 0.2426, 0.3786], ["O", "4e", 0.3247, 0.5655, 0.6052], ["O", "4e", 0.3346, 0.0745, 0.4064], ["O", "4e", 0.4939, 0.169, 0.6313]], "relaxed_in": "r²SCAN", "starting_structure": "a measured one from the Crystallography Open Database"}, "ground_state": {"method": "r²SCAN", "program": "our DFT code", "energy_above_hull_meV_per_atom": 0, "magnetic_order_without_4f_moments": "none"}, "notes_on_the_results": {"notes": ["HSE06 puts the valence top at Γ, so the holes' masses may differ from these."], "on_the_method": {"known_error": "We have no test on bands as narrow as its electrons', whose masses depend strongly on the functional, and whose real carriers often hop as small polarons."}}, "run_times": {"this_property": ["Our DFT code, r²SCAN single point with band energies, 7 runs (68 atoms, 12 k-points): from 12 s (bands at 2 k-points) to 2.5 min (bands at 320 k-points) on 16 vCPUs (AMD EPYC), summing to 9.8 min.", "BoltzTraP2, band interpolation and Boltzmann transport (68 atoms, 14 bands, 513 irreducible k-points): 18 s on 4 vCPUs (AMD EPYC).", "Together these used 2.6 vCPU-hours."]}}